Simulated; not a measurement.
{"formula": "YSc2IrO8", "space_group": "Cmmm", "property": "orbital make-up of the electronic states", "method": {"name": "r²SCAN, with Löwdin's projections of the states", "program": "our DFT code", "known_error": "In our tests on 61 crystals, our DFT code and VASP agreed within 0.05 eV on a centre and 1 point on a share nine times in ten, but another choice of orbitals often changes a share by 10 to 60% of itself, and typically moves a centre by 0.1 eV, or by 0.3 for an early metal's d and 0.7 for a metal's p."}, "notes": ["Our DFT code projects the states on free atoms' orbitals, made orthogonal by Löwdin's method, and our own script averages over energy, so counts and shares are approximate.", "A shell's centre is the mean energy of the middle 80% of its filled states, over all its element's atoms, and its marks are the means around their 10% and 90% points. Its count includes its share of the bonds, so a formally empty shell has one too.", "What a shell has below the lowest energy that is counted, as in the 2s bands of N, O and F, is left out, so its count can be short.", "Energies are from the Fermi level, and states are counted down to −12 eV. A shell may have gaps between its marks, so its centre is a mean and needn't be a level. Weight in a distant band can pull a mark far out, and the centre too.", "Densities of states are of both spins, and are converged to about 5%, except beside narrow peaks and in dips. Those at the Fermi level are averaged over about 0.1 eV, so beside a steep edge they take in its tail.", "The rest of the states lies in shells that aren't named, such as most elements' outer s, or in no orbital, as between the atoms. Most metals' empty p shells aren't projected on, so their neighbours' counts and shares take in part of that weight.", "The d shells of Y and Sc are wide enough to take in part of the neighbours' states, so their weight in the filled states and at the Fermi level can be too high.", "These states are calculated without spin–orbit coupling, which would split Ir 5d.", "The remaining notes are on the crystal's structure and ground state.", "Without a U, r²SCAN can turn an insulating oxide or halide with moments into a metal.", "The magnetic orders were compared without spin–orbit coupling, which is strong on Ir, and can change which is lowest.", "r²SCAN can give a metal moments that are too large, or that the real one lacks, and can choose the wrong order."], "structure": {"cell": {"a": 6.802, "b": 6.812, "c": 6.48}, "sites": [["Y", "2a", 0, 0, 0], ["Sc", "4l", 0, 0.5, 0.2427], ["Ir", "2d", 0, 0, 0.5], ["O", "4i", 0, 0.3161, 0], ["O", "4j", 0, 0.2788, 0.5], ["O", "8o", 0.1939, 0, 0.2895]], "relaxed_in": "r²SCAN", "starting_structure": "a calculated one from the Alexandria database"}, "values": {"filled_shells": {"Y 4d": {"electrons_per_atom": 1.1, "centre_eV": -3.05, "lower_mark_eV": -5.6, "upper_mark_eV": -1.5}, "Sc 3d": {"electrons_per_atom": 1.2, "centre_eV": -2.77, "lower_mark_eV": -5.4, "upper_mark_eV": -1.3}, "Ir 5d": {"electrons_per_atom": 5.9, "centre_eV": -5.76, "lower_mark_eV": -6.9, "upper_mark_eV": -1.0}, "O 2p": {"electrons_per_atom": 4.8, "centre_eV": -2.67, "lower_mark_eV": -5.9, "upper_mark_eV": -1.0}}, "states_at_the_fermi_level_per_eV_per_atom": 0.18, "mean_states_per_eV_per_atom_in_ranges_from_the_fermi_level": {"−1.5 to 0 eV": 0.59, "−0.3 to 0 eV": 0.22, "0 to 0.3 eV": 0.18, "0 to 1.5 eV": 0.22}, "shares_at_the_fermi_level_percent": {"O 2p": 65, "Ir 5d": 30, "Sc 3d": 2, "Y 4d": 1, "the rest": 2}, "states_at_the_fermi_level_per_eV_per_atom_of_its_element": {"Y 4d": 0.017, "Sc 3d": 0.026, "Ir 5d": 0.65, "O 2p": 0.17}}, "ground_state": {"method": "r²SCAN", "program": "our DFT code", "energy_above_hull_meV_per_atom": 111, "magnetic_order": "antiferromagnetic"}, "notes_on_the_results": {"notes": ["Within 1.5 eV of the Fermi level the density of states, per eV and atom and averaged over about 0.1 eV, is highest (1.20) at −1.45 eV. Within 1.5 eV of the Fermi level it is lowest (0.000) at the upper end of that range."]}, "run_times": {"this_property": ["Our DFT code, r²SCAN single point with density of states (24 atoms, 192 k-points, 980-point k-mesh for the density of states, spin-polarised): 54 s on 16 vCPUs (AMD EPYC)."]}}